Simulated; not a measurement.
{"formula": "V3Mn2Fe", "space_group": "P4/mmm", "property": "plasma frequency and Fermi velocity", "method": {"name": "r²SCAN", "program": "The DFT code and BoltzTraP2 26.3.1", "known_error": "In our tests on 28 metals, its plasma frequencies missed the measured ones by 13% in the median and were mostly too high, most of all in the magnets Fe and FeSn, at 1.7 and 2.6 times the measured."}, "notes": ["BoltzTraP2 interpolated the bands from 234 irreducible k-points. The sums over the Fermi surface are at 300 K, without spin–orbit coupling. The plasma frequency is Drude's, unscreened. All electrons are taken to have one mean free path λ, which isn't calculated. Correlations that make electrons heavier are left out.", "These are the figures of the magnetic order that is given, and can change much with that order.", "The remaining notes are on the crystal's structure and ground state.", "r²SCAN puts the magnetic metals Cr, Fe and Co too low in energy beside many of their compounds, so one that has been made can seem unstable, most of all where that element is among its competing phases.", "r²SCAN can give a metal moments that are too large, or that the real one lacks, and can choose the wrong order.", "r²SCAN's large moments on V made several metals' volumes over 5% too large in our tests."], "values": {"plasma_frequency_eV": 4.47, "rms_fermi_velocity_1e5_m_per_s": 4.38, "resistivity_times_mean_free_path_1e-16_ohm_m2": 12.7, "lowest_plasma_frequency_eV": 4.43, "highest_plasma_frequency_eV": 4.56, "resistivity_times_mean_free_path_along_best_axis_1e-16_ohm_m2": 12.5, "resistivity_times_mean_free_path_along_worst_axis_1e-16_ohm_m2": 13.0, "spin_polarisation_of_current_percent": 82}, "structure": {"cell": {"a": 2.977, "c": 8.978}, "sites": [["V", "1a", 0, 0, 0], ["V", "2g", 0, 0, 0.3364], ["Mn", "2h", 0.5, 0.5, 0.1661], ["Fe", "1d", 0.5, 0.5, 0.5]], "relaxed_in": "r²SCAN", "starting_structure": "a calculated one from the Alexandria database"}, "ground_state": {"method": "r²SCAN", "program": "dft", "energy_above_hull_meV_per_atom": 9, "magnetic_order": "ferrimagnetic"}, "notes_on_the_results": {"notes": ["The plasma frequency is 4.43 eV in the ab plane and 4.56 along c, with a root mean square of 4.47.", "The resistivity times λ is 12.5 × 10⁻¹⁶ Ω m² in the ab plane and 13.0 along c, with a harmonic mean of 12.7.", "The mean plasma frequency is 4.26 eV for the majority spin and 1.36 eV for the minority spin, which add in squares. In these sums the two spins have 0.31 and 0.22 states per eV and atom, with root-mean-square velocities of 5.48 and 2.06 × 10⁵ m/s. With one relaxation time, the current's spin polarisation is 82%, in favour of the majority spin."]}, "run_times": {"this_property": ["r²SCAN single point with band energies (6 atoms, 1,152 k-points, bands at 105 k-points, spin-polarised): 24 s on 4 vCPUs (AMD EPYC).", "r²SCAN single point with band energies, 2 runs (6 atoms, 1,152 k-points, spin-polarised): 11 s (bands at 234 k-points) and 16 s (bands at 320 k-points) on 16 vCPUs (AMD EPYC).", "BoltzTraP2, band interpolation and Boltzmann transport, 2 runs (6 atoms, 13 bands): 12 s (105 irreducible k-points) and 13 s (234 irreducible k-points) on 4 vCPUs (AMD EPYC).", "Together these used 10 vCPU-minutes."]}}